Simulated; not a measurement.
{"formula": "Ni4Co2PdSe12", "space_group": "C2/m", "property": "relaxed structure and formation energy", "method": {"name": "r²SCAN+rVV10", "program": "dft", "known_error": "On layered crystals in our tests, it missed measured formation enthalpies by 0.08 eV per atom and volumes by 1.9% on average. Its competing phases and elements may have used any of our builds. Put on one zero, their energies agreed within 0.13 meV per atom in nine of ten, but about one magnetic run in fifty ended in another state."}, "notes": ["The hull is built from a list of measured and predicted phases of these elements, in the same method. Most of those were relaxed by a learned potential and then loosely by DFT, which in a few left the potential's cell as it was.", "In our tests the cohesive energies of 22 transition metals missed by 0.4 eV per atom on average, and a compound carries its elements' errors in proportion.", "The states at the Fermi level are averaged over about 0.1 eV.", "A label such as Ni1 counts that element's sites, in the structure's order.", "Our list of phases has no other structure of this formula, so none was compared."], "structure": {"cell": {"a": 11.904, "b": 3.498, "c": 17.026, "beta": 87.68}, "sites": [["Ni", "4i", 0.313, 0, 0.5772], ["Ni", "4i", 0.46, 0, 0.1255], ["Co", "4i", 0.0594, 0, 0.2716], ["Pd", "2a", 0, 0, 0], ["Se", "4i", 0.0553, 0, 0.408], ["Se", "4i", 0.0964, 0, 0.1293], ["Se", "4i", 0.1616, 0, 0.9063], ["Se", "4i", 0.3073, 0, 0.7168], ["Se", "4i", 0.32, 0, 0.437], ["Se", "4i", 0.4317, 0, 0.2613]], "relaxed_in": "r²SCAN+rVV10", "before_relaxation": {"source": "a calculated one from the Open Quantum Materials Database", "space_group": "C2/m", "cell": {"a": 11.793, "b": 3.521, "c": 17.633, "beta": 92.71}, "sites": [["Ni", "4i", 0.3187, 0, 0.5775], ["Ni", "4i", 0.4559, 0, 0.1193], ["Co", "4i", 0.0476, 0, 0.2668], ["Pd", "2a", 0, 0, 0], ["Se", "4i", 0.0453, 0, 0.4002], ["Se", "4i", 0.0967, 0, 0.1327], ["Se", "4i", 0.1677, 0, 0.9218], ["Se", "4i", 0.3162, 0, 0.7127], ["Se", "4i", 0.3193, 0, 0.4421], ["Se", "4i", 0.4188, 0, 0.2484]]}}, "values": {"formation_energy_eV_per_atom": -0.307, "energy_above_hull_meV_per_atom": 54, "cohesive_energy_eV_per_atom": 3.81, "band_gap_eV": 0.0, "states_at_fermi_level_per_eV_per_atom": 0.41, "unenhanced_sommerfeld_coefficient_mJ_per_K2_per_mol_of_atoms": 0.95, "density_g_per_cm3": 6.6, "volume_Å3_per_atom": 18.64, "magnetic_order": "none", "dimensions_of_bonding": 2, "is_polar": false, "nearest_neighbours_Å": {"Co–Se": 2.32, "Ni–Se": 2.32, "Pd–Se": 2.45}, "neighbours": {"Ni1": "6 Se (3 at 2.37 and 3 at 2.38 Å) [NiSe₆ octahedron, angles 83 to 96°]", "Ni2": "5 Se (1 at 2.32, 2 at 2.35 and 2 at 2.39 Å) and 2 Pd at 2.79 Å [NiSe₅ square pyramid]", "Co": "6 Se at 2.32 to 2.45 Å [CoSe₆ octahedron, angles 84 to 97°]", "Pd": "4 Se (2 at 2.45 and 2 at 2.52 Å) and 4 Ni at 2.79 Å", "Se1": "1 Co at 2.32 Å and 2 Ni at 2.37 Å", "Se2": "2 Ni at 2.39 Å, 1 Co at 2.45 Å and 1 Pd at 2.52 Å", "Se3": "2 Ni at 2.35 Å and 1 Pd at 2.45 Å", "Se4 and Se6": "1 Ni at 2.32 to 2.37 Å and 2 Co at 2.33 to 2.38 Å", "Se5": "3 Ni at 2.38 Å"}, "shortest_distances_of_other_pairs_Å": {"Ni–Co": 3.3, "Ni–Ni": 3.5, "Co–Co": 3.5, "Pd–Pd": 3.5}, "lowest_mixture_of_other_formulas": [{"formula": "Ni2CoSe4", "space_group": "Imma", "share_of_atoms": 0.368, "formation_energy_eV_per_atom": -0.388, "structure_is_by_analogy": true}, {"formula": "NiSe2", "space_group": "Pa-3", "share_of_atoms": 0.316, "formation_energy_eV_per_atom": -0.346, "structure_is_from": "the Materials Project"}, {"formula": "CoSe2", "space_group": "Pnnm", "share_of_atoms": 0.158, "formation_energy_eV_per_atom": -0.363, "structure_is_from": "the Materials Project"}, {"formula": "PdSe2", "space_group": "P-3m1", "share_of_atoms": 0.158, "formation_energy_eV_per_atom": -0.323, "structure_is_by_analogy": true}], "energy_above_that_mixture_meV_per_atom": 54}, "notes_on_the_results": {"notes": ["DFT reaches this structure both by itself and after a learned potential has taken the relaxation's first steps. No distortion of lower symmetry was looked for, except any that an order of spins or orbitals brings, so the crystal may be unstable against one.", "Through its 6 Se, Ni1 shares edges with 4 Ni and 2 Co. Through its 5 Se, Ni2 shares edges with 2 Ni, 2 Co and 2 Pd. Through its 6 Se, Co shares edges with 4 Ni and 2 Co, and a corner with 1 Pd. Through its 4 Se, Pd shares edges with 4 Ni, and corners with 2 Co.", "The strongest bonds, judged by their lengths, form layers, and the shortest contact between those is Se–Se at 3.22 Å.", "The formation energy is relative to ferromagnetic fcc Ni, ferromagnetic fcc Co (lower in r²SCAN+rVV10 than its usual form), fcc Pd (ferromagnetic in r²SCAN+rVV10, unlike the real metal; the moments lower that metal by about 10 meV per Pd atom) and trigonal Se.", "The PdSe₂ in the mixture lies 9 meV per atom below a measured form, which is in space group Pbca (COD 1539273).", "No lower state came from starting with parallel or opposed spins."]}, "run_times": {"relaxation_and_ground_state": ["The learned potential PET-OMat, first guess at the structure, which DFT may not use (19 atoms): 9 s on 4 vCPUs (Intel Xeon).", "r²SCAN+rVV10 single point, 23 runs: from 17 s (19 atoms, 144 k-points, spin-polarised, light settings) to 3.0 min (38 atoms, 72 k-points, spin-polarised, light settings) on 16 vCPUs, summing to 25 min.", "r²SCAN+rVV10 relaxation, 5 runs (19 atoms): from 21 s (48 k-points, 5 steps) to 2.2 min (144 k-points, 9 steps) on 16 vCPUs (Intel Xeon), summing to 5.5 min.", "r²SCAN+rVV10 single point with band energies (19 atoms, 144 k-points, bands at 186 k-points): 59 s on 16 vCPUs (AMD EPYC).", "Together these used 8.3 vCPU-hours."]}}